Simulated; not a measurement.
{"material": "amorphous Ge₂₅Sb₂₀Te₅₅", "nominal_atomic_percent": {"Ge": 25.0, "Sb": 20.0, "Te": 55.0}, "how_its_cells_were_made": "A learned potential (a NEP) cooled 6 melts of about 100 atoms (starting temperature 1200 K) at 0.7 to 6.3 K/ps, under 0.3 GPa, and another, PET-MAD, annealed them. VASP, in r²SCAN+rVV10 without spin, then relaxed each glass's atoms and volume at 0 K. The melts were cooled under a load, which was chosen to bring six trial glasses near their measured densities. So fast a quench leaves more disorder than a real glass has, and the composition may really crystallise or unmix.", "cells": 6, "density": {"method": "The volume that VASP's r²SCAN+rVV10 gave after the learned potential's quench.", "known_error": "It was about 4% under the measured density in 32 chalcogenide glasses and films.", "g_per_cm3": 5.63}, "thermal_conductivity": {"method": "Calculated by the harmonic theory of Allen and Feldman, in r²SCAN+rVV10 without spin, by our plane-wave PAW DFT code. That relaxed each cell's atoms again at its volume, to 0.003 eV/Å, and found its force constants by perturbation theory, at 300 eV and Γ. They were interpolated to 4×4×4 wavevectors, with the long-ranged forces of the Born charges. Those forces are left out in cells 2, 3, 5 and 6, and the levels there are smeared by 0.05 eV. A mode's diffusivity sums its couplings to the others by the heat flux, and we gave that sum's delta function a Gaussian's standard deviation of 0.28 to 0.29 meV, which is four spacings of the lower half of the modes. The modes have Bose–Einstein statistics, and the structure is frozen at every temperature. Anharmonicity, the long free paths of sound waves, any electrons' heat and a film's interfaces are left out.", "known_error": "It usually reads low, and it failed its check on changes. For about 35 chalcogenide glasses and films at room temperature, it gave a median of about 0.75 of the measured value, and 0.6 to 1.15 for eight in ten. Most bulk selenides read about 0.7, as did Ge₂Sb₂Te₅, the best-measured film, while one laboratory's films and two Te-rich glasses mostly read high. It followed the changes among bulk Ge–Ga–Se glasses, but among like tellurides it did worse than assuming none. Other temperatures are unchecked, and many such glasses soften or crystallise below 600 K.", "numerical_tests": "In tests on about ten chalcogenide cells, another k-point moved the value at 300 K by up to 4%, and the recommended 500 eV by about 1% at most. Leaving out the Born charges' forces lowered it by 2 to 6%. VASP's force constants, with our own sum, gave 7% more in one cell. Twice the atoms moved GeSe₂'s by −1 ± 3%.", "cautions": ["Some of these results are doubtful; see the notes after them."], "at_300_k_w_per_m_k": 0.155, "its_standard_error_over_the_cells": 0.004, "by_cell_at_300_k_w_per_m_k": {"1": 0.162, "2": 0.154, "3": 0.139, "4": 0.16, "5": 0.145, "6": 0.166}, "thermal_diffusivity_at_300_k_mm2_per_s": 0.127, "by_temperature_w_per_m_k": {"100 K": 0.145, "150 K": 0.151, "200 K": 0.153, "250 K": 0.154, "300 K": 0.155, "400 K": 0.155, "500 K": 0.155, "600 K": 0.156}, "notes_on_the_results": {"cautions": ["In cells 4 and 6, some interpolated modes away from Γ are imaginary, and are left out.", "Cell 5: Its response to a field was very uneven, or off by over 10% by the program's estimate, so it was run again without the field."]}}, "minimum_thermal_conductivity": {"method": "Cahill and Pohl's formula, for comparison, with the speeds of sound from Voigt's averages of VASP's r²SCAN+rVV10 elastic constants. For those a learned potential proposed how the ions follow a strain.", "known_error": "It reads high. For about 35 chalcogenides, the value at 300 K was a median 1.3 times the measured one, and 1.1 to 2.1 for eight in ten. Such cells' Young's moduli average about 14% under the measured ones, so the speeds are probably a little low.", "longitudinal_and_transverse_speeds_km_per_s": [2.35, 1.26], "at_300_k_w_per_m_k": 0.26, "at_high_temperature_w_per_m_k": 0.26}, "thermodynamics": {"method": "Our harmonic sums over the same r²SCAN+rVV10 modes of our DFT code, at constant volume.", "known_error": "They weren't checked against measurements. They leave out anharmonicity, expansion, the glass transition and the configurational entropy.", "heat_capacity_j_per_g_k": {"100 K": 0.18, "150 K": 0.2, "200 K": 0.209, "250 K": 0.213, "300 K": 0.216, "400 K": 0.218, "500 K": 0.219, "600 K": 0.22}, "vibrational_entropy_at_300_k_j_per_k_and_mole_of_atoms": 47.9, "zero_point_energy_mev_per_atom": 19.1}, "vibrations": {"method": "Our sums over the same harmonic r²SCAN+rVV10 modes and Allen–Feldman diffusivities of our DFT code, with the cells pooled. A participation ratio is 1 where all atoms share a mode's energy equally.", "known_error": "They weren't checked against measurements. In four cells of various glasses, VASP's wavenumbers agreed within about 5 cm⁻¹ (root mean square). So small a cell describes the lowest band poorly, and overstates a localised mode's participation ratio.", "columns": ["per cent of the modes", "their mean diffusivity in mm²/s", "per cent of the conductivity at 300 K", "their mean participation ratio at Γ", "per cent of the infrared intensity at Γ, by the Born charges of cells 1 and 4"], "by_wavenumber_per_cm": {"0 to 20": [2.9, 0.524, 12.2, 0.4, 0.9], "20 to 40": [11.2, 0.281, 25.5, 0.48, 5.7], "40 to 60": [16.1, 0.2, 25.9, 0.5, 7.9], "60 to 80": [15.5, 0.144, 17.9, 0.47, 12.1], "80 to 100": [9.8, 0.097, 7.5, 0.33, 13.3], "100 to 120": [6.8, 0.051, 2.8, 0.19, 14.4], "120 to 140": [8.0, 0.05, 3.1, 0.22, 11.8], "140 to 160": [9.8, 0.04, 3.1, 0.2, 13.7], "160 to 180": [7.4, 0.023, 1.3, 0.13, 7.5], "180 to 200": [4.6, 0.011, 0.4, 0.06, 4.8], "200 to 220": [4.2, 0.01, 0.3, 0.06, 4.8], "220 to 240": [3.1, 0.004, 0.1, 0.03, 2.5], "240 to 260": [0.5, 0.001, 0.0, 0.03, 0.5]}}, "notes_on_the_results": {"remarks": ["4 of the 6 melts showed Bragg peaks at first, and ended amorphous only when cooled again, faster."]}, "run_times": ["r²SCAN+rVV10 relaxation, perturbation theory with a field and Allen–Feldman sums in our DFT code, 3 runs (100 atoms): 2,884 to 2,983 s each on 16 vCPUs (AMD EPYC).", "r²SCAN+rVV10 relaxation, perturbation theory and Allen–Feldman sums in our DFT code, 4 runs (100 atoms): 2,645 to 3,190 s each on 16 vCPUs (AMD EPYC)."]}